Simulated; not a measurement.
{"what": "Modifying a surface, as before an etch: added N, on bare RuAl(110)", "coverage": "16 N atoms in the cell, which is 16.0 per nm², or 2 for each (1×1) cell of the unreconstructed face", "series": "The coverage changes, through 1, 4, 8, 12 and 16 in the cell.", "method": "Plane-wave PAW DFT in our DFT code, with a smooth cutoff centred on 570 eV, a Γ-centred 3×3 mesh, a dipole correction, and Gaussian smearing of 0.2 eV, extrapolated to zero. Slabs and gases were relaxed in r²SCAN+rVV10. RPBE and rev-vdW-DF2 are single points on the r²SCAN+rVV10 structures and lattice, and of those only rev-vdW-DF2 has dispersion. The cell keeps the untreated lattice, so a modified layer can be strained. Energies have no zero-point, thermal or spin–orbit terms, and none is a barrier. Each slab's energy had a search for lower electronic states, spin-polarised ones included. Each gas is the lowest of a few shapes, in each functional's own lowest spin, which needn't be the measured ground state.", "starting_surface": "Al₃₂Ru₃₂, over 100.2 Å². The slab was cut from the bulk crystal, with 4 atomic layers. The lowest 2 are held at the bulk's places. In r²SCAN+rVV10 this slab is slightly lower with weak magnetic moments, which may be an artefact of the functional.", "search": "Basin hopping with short anneals, on the learned potentials PET-MAD-XS and PET-MAD-S (1.6), which have no spin, tried 19,067 structures, with the added atoms on the surface, in its bonds and beneath it. From the lowest, 200 more were tried on another learned potential. The lowest structures at a neighbouring coverage (after a further search) and with other added elements were also tried here, first on a learned potential. The surface's own atoms could move, but none was added or lost. A structure didn't count if a molecule had come off, if two like added atoms had bonded, if one lay among the held atoms, or if it stood over 6 Å above the starting top. DFT calculated 20 of them and relaxed 6, with PET-MAD-S choosing the optimiser's steps. The lowest in this cell needn't be the real surface's form, nor one that it can reach.", "known_errors": "This kind's check against measurements passed for structures, and missed for energies and levels. In r²SCAN+rVV10, 25 bond lengths of adatoms on metals, Si and Ge were off by a mean 1.3% (0.03 Å), and the commonest site was right in all 30 layers, though for I on Ni(100) the lowest structure was a rebuilt one, and not the measured overlayer. It overbound H, O, Cl and I on metals by a mean 12% of the bond to the free atom (0.41 eV in 14 cases, against a mark of 8%), and by 28% in the four with a halogen. On those 14, rev-vdW-DF2 erred by 12% and RPBE by 5%. They take the lowest calculated coverage, which can be below the measured one. In r²SCAN+rVV10, eight changes of a work function, ionisation energy or electron affinity were off by a mean 38% (0.51 eV, against a mark of 25%), and 11 of 12 measured signs were right. The largest error was 87% (2.6 eV), for O on diamond, where the search found a rebuilt layer that the real surface needn't have. Against nine measured enthalpies of reactions among main-group gases, the bare electronic energies were off by a mean 2% (0.16 eV) in r²SCAN+rVV10, 8% in RPBE, 5% in rev-vdW-DF2 and 2% in HSE06. Against four of tungsten's fluorides, which also lack spin–orbit coupling, r²SCAN+rVV10 overbound by a mean 7% (0.9 eV). Removal energies haven't been checked against measurements, and aren't etch rates. They can jump by several eV between coverages, with how well the hole heals. Of about 1,600 whose remaining atoms another calculation also reached, a fifth were over 10% lower with the rest in its lowest known form. RPBE's removal energies can be far below the others'. In one test each on Si, TiN and HfO₂, relaxing the slabs in RPBE at its own volume raised them by 1, 5 and 19% (up to 0.65 eV), which closed under a fifth of that difference. A second search, twice as hard and from another seed, ended over 0.05 eV a cell above or below the first in 3 of 78 plain overlayers, and in 33 of 76 rebuilt layers. Those 33 differed by a median 3% of the mean reaction energy (0.04 eV), and four by over 10%. On the same structures and one k-point, VASP differed from our DFT code by a mean 0.7% in both 173 reaction energies (0.01 eV) and 100 removal energies (0.03 eV). Lower structures can still have been missed. A rebuilt layer's shift of levels depends on the structure that its search ended in, which all the methods share. In 76 such layers a second search moved it by a mean 22% (0.24 eV) in r²SCAN+rVV10, and by up to 2 eV, with a change of sign. It moved 78 plain overlayers' shifts by a mean 4%, and seven of those by 0.05 to 0.5 eV.", "doubts": ["Some of these results are doubtful; see the notes after them."], "lowest_structure_in_r²SCAN+rVV10": "Back bonds broken in the cell: 39. Added atoms that lie beneath a neighbour: 8. Atoms other than H, N, O, S and halogens that lie over 1.2 Å from the starting places that they best match: 8 Al (up to 3.6 Å; 4 lifted by over 1.5 Å, and at most 1.9) and 4 Ru (up to 2.5 Å). With so many moved, another matching of the atoms could give far fewer broken and new bonds. New bonds among the surface's own atoms: 12 Ru–Ru.", "reaction_energies_eV (negative is downhill)": [{"reaction": "1/2 N₂(g) → N(surface)", "mean_from_the_starting_surface": {"r²SCAN+rVV10": -0.54, "RPBE": 0.12, "rev-vdW-DF2": -0.45}, "methods_on_its_sign": "they disagree, though the two with dispersion agree", "mean_from_12_to_16_in_the_cell": {"r²SCAN+rVV10": -0.43, "RPBE": 0.24, "rev-vdW-DF2": -0.34}}, {"reaction": "N(g) → N(surface)", "mean_from_the_starting_surface": {"r²SCAN+rVV10": -5.33, "RPBE": -4.93, "rev-vdW-DF2": -5.61}, "methods_on_its_sign": "they agree"}, {"reaction": "NH₃(g) → N(surface) + 3/2 H₂(g)", "mean_from_the_starting_surface": {"r²SCAN+rVV10": 0.46, "RPBE": 0.93, "rev-vdW-DF2": 0.39}, "methods_on_its_sign": "they agree"}], "taking_off_an_atom": {"about": "The energy to take one atom of the surface into the gas, alone or with ligands from within 5 Å. PET-MAD-S ranked up to 12 unlike atoms that have enough within that reach, mostly with only their own and the nearest others, and DFT relaxed what the easiest of those left behind. That had no further search, so each value is an upper bound on its reaction's energy in this cell. A lone atom was taken from a modified site. Bonds and moves are net changes, since a like atom can drop into the hole. Only these products were tried.", "from_this_surface": [{"leaves_as": "Ru(g)", "its_unpaired_electrons_in_r²SCAN+rVV10": 4, "energy_eV": {"r²SCAN+rVV10": 7.16, "RPBE": 6.19, "rev-vdW-DF2": 7.57}, "methods_on_the_sign": "they agree", "bonds_cut": {"Al–Ru": 4, "Ru–Ru": 3, "Ru–N": 2}, "atoms_tried": 5, "largest_move_of_the_rest_Å": 0.35, "doubts": ["Some of these results are doubtful; see the notes after them."], "notes_on_the_results": {"doubts": ["It's magnetic in r²SCAN+rVV10 (2.5 μB over all atoms) but hardly or not at all in RPBE, so that may be r²SCAN's known excess of magnetism."]}}], "from_the_starting_surface": [{"leaves_as": "Ru(g)", "its_unpaired_electrons_in_r²SCAN+rVV10": 4, "energy_eV": {"r²SCAN+rVV10": 7.37, "RPBE": 6.73, "rev-vdW-DF2": 7.73}, "methods_on_the_sign": "they agree", "bonds_cut": {"Al–Ru": 6}, "atoms_tried": 1, "largest_move_of_the_rest_Å": 0.07, "doubts": ["Some of these results are doubtful; see the notes after them."], "notes_on_the_results": {"doubts": ["It's magnetic in r²SCAN+rVV10 (4.3 μB over all atoms) but hardly or not at all in RPBE, so that may be r²SCAN's known excess of magnetism."]}}]}, "the_modified_layer": {"about": "All in r²SCAN+rVV10, as means over each group. For the surface's own atoms, two numbers are the values before and after the modification. Bonds are judged by distance. A back bond joins two of the starting surface's atoms, other than H and terminal groups, and counts as broken once it's 25% longer or another atom has gone into it. ICOHP (more negative for a stronger covalent bond, and not a bond energy) and the bond order ICOBI come from our DFT code's own, still provisional projection, and compare only between bonds of the same elements. Bader's charges are left out where their basins are in doubt. Löwdin's depend on the projection, and show only trends.", "added_atoms": [{"atoms": "4 N, bonded to 3 Al and 2 Ru, with at least one of those over 0.6 Å above it", "height_over_those_Å": 0.29, "Bader_charge_e": -2.05, "Löwdin_charge_e": -0.88, "N–Al": {"length_Å": 1.905, "ICOHP_eV": -5.37, "ICOBI": 0.55}, "N–Ru": {"length_Å": 2.177, "ICOHP_eV": -2.29, "ICOBI": 0.37}}, {"atoms": "4 N, bonded to 3 Al", "height_over_those_Å": 0.34, "Bader_charge_e": -2.33, "Löwdin_charge_e": -1.03, "N–Al": {"length_Å": 1.782, "range_Å": [1.75, 1.84], "ICOHP_eV": -6.64, "ICOBI": 0.75}}, {"atoms": "4 N, bonded to 1 Al and 2 Ru", "height_over_those_Å": 0.48, "Bader_charge_e": -1.29, "Löwdin_charge_e": -0.71, "N–Al": {"length_Å": 1.861, "ICOHP_eV": -6.83, "ICOBI": 0.65}, "N–Ru": {"length_Å": 1.914, "range_Å": [1.88, 1.96], "ICOHP_eV": -5.1, "ICOBI": 0.79}}, {"atoms": "4 N, bonded to 1 Al and 3 Ru, with at least one of those over 0.6 Å above it", "height_over_those_Å": 0.7, "Bader_charge_e": -1.39, "Löwdin_charge_e": -0.69, "N–Al": {"length_Å": 1.82, "ICOHP_eV": -6.7, "ICOBI": 0.74}, "N–Ru": {"length_Å": 2.013, "range_Å": [1.88, 2.09], "ICOHP_eV": -3.96, "ICOBI": 0.6}}], "lowest_and_highest_added_atom_over_the_starting_top_Å": [-0.82, 1.76], "mean_distance_to_the_nearest_like_added_atom_Å": {"N": 2.94}, "the_surface's_atoms": [{"atoms": "4 Al, bonded to 1 N of the added atoms", "rise_Å": -0.1, "Bader_charge_e": [2.16, 2.22], "change_of_Löwdin_charge_e": 0.21, "back_bonds_an_atom": {"before": 8.0, "kept": 7.0, "broken": 1.0}, "kept_back_bonds": {"to": "Ru", "length_Å": [2.573, 2.656], "ICOHP_eV": [-1.71, -1.51], "ICOBI": [0.266, 0.235]}}, {"atoms": "4 lifted Al, bonded to 3 N of the added atoms", "rise_Å": 1.89, "Bader_charge_e": [1.72, 2.43], "change_of_Löwdin_charge_e": 1.14, "back_bonds_an_atom": {"before": 6.0, "kept": 2.0, "broken": 4.0}, "kept_back_bonds": {"to": "Ru", "length_Å": [2.578, 2.637], "ICOHP_eV": [-2.08, -0.7], "ICOBI": [0.394, 0.1]}}, {"atoms": "4 Al, bonded to 4 N of the added atoms", "rise_Å": 0.4, "Bader_charge_e": [1.72, 2.5], "change_of_Löwdin_charge_e": 1.08, "back_bonds_an_atom": {"before": 6.0, "kept": 1.2, "broken": 4.8}, "kept_back_bonds": {"to": "Ru", "length_Å": [2.567, 2.768], "ICOHP_eV": [-1.63, -0.64], "ICOBI": [0.279, 0.07]}}, {"atoms": "8 Ru, bonded to 2 N of the added atoms", "rise_Å": 0.02, "Bader_charge_e": [-1.94, -0.54], "change_of_Löwdin_charge_e": 0.27, "size_of_the_Hirshfeld_moment_μB": [0.19, 0.03], "back_bonds_an_atom": {"before": 7.0, "kept": 5.6, "broken": 1.4, "new": {"Ru": 1.4}}, "kept_back_bonds": {"to": "Al", "length_Å": [2.574, 2.646], "ICOHP_eV": [-1.76, -1.34], "ICOBI": [0.294, 0.205]}}, {"atoms": "4 Ru, bonded to 3 N of the added atoms", "rise_Å": 0.34, "Bader_charge_e": [-1.83, 1.01], "change_of_Löwdin_charge_e": 0.73, "size_of_the_Hirshfeld_moment_μB": [0.3, 0.2], "back_bonds_an_atom": {"before": 6.0, "kept": 1.0, "broken": 5.0, "new": {"Ru": 5.5}}, "kept_back_bonds": {"to": "Al", "length_Å": [2.576, 3.081], "ICOHP_eV": [-1.68, -0.68], "ICOBI": [0.315, 0.111]}}], "broken_back_bonds_in_the_cell": 39, "the_cell's_net_and_summed_absolute_moments_μB": {"before": [0.01, 6.2], "after": [1.23, 3.5], "note": "2.2 of that last sum lies on the held atoms at the slab's back, and not in the modified layer."}}, "levels_eV": {"work_function_before_and_after": {"r²SCAN+rVV10": [4.83, 3.6], "RPBE": [4.58, 3.4], "rev-vdW-DF2": [4.93, 3.81]}, "its_change": {"r²SCAN+rVV10": -1.23, "RPBE": -1.18, "rev-vdW-DF2": -1.12}}, "other_structures": {"others_that_r²SCAN+rVV10_relaxed_to_within_0.01_to_0.2_eV_a_cell": 2, "some_with_other_sites_or_bonds (which needn't be the next lowest)": [{"r²SCAN+rVV10_energy_above_this_one_eV_a_cell": 0.23, "added_atoms": "6 N bonded to 1 Al and 3 Ru; 4 N bonded to 3 Al; 4 N bonded to 3 Al and 2 Ru, with at least one of those over 0.6 Å above it; 2 N bonded to 1 Al and 2 Ru. Broken bonds of the surface's own: 48. New ones: 16."}]}, "structure": {"about": "Relaxed in r²SCAN+rVV10, in Cartesian Å, and without its 32 deepest atoms.", "cell": [[11.907, 0.0, 0.0], [-5.954, 8.42, 0.0], [0.0, 0.0, 26.0]], "added": ["N 5.95 1.98 10.06", "N 0.00 1.78 10.01", "N 8.94 1.85 10.00", "N 2.97 1.85 10.00", "N 1.47 7.70 9.54", "N -1.47 7.70 9.54", "N 4.45 7.64 9.51", "N -4.45 7.64 9.51", "N 0.00 4.85 9.19", "N -2.88 4.93 9.12", "N 2.88 4.93 9.12", "N 5.95 5.02 9.06", "N 7.45 3.03 7.50", "N 4.45 3.03 7.50", "N 1.47 2.99 7.48", "N -1.47 2.99 7.48"], "others": ["Al 10.40 0.90 10.20", "Al 1.50 0.90 10.20", "Al 7.41 1.00 10.15", "Al 4.49 1.00 10.15", "Al 0.00 3.07 8.70", "Al 8.96 3.12 8.68", "Al 2.95 3.12 8.68", "Al 5.95 3.18 8.67", "Ru 4.37 5.97 8.65", "Ru 7.53 5.97 8.65", "Ru 1.37 6.07 8.60", "Ru -1.37 6.07 8.60", "Ru 5.95 8.33 8.26", "Ru 2.96 8.35 8.26", "Ru -2.96 8.35 8.26", "Ru 0.00 8.40 8.22", "Ru 5.95 6.31 6.35", "Ru 2.95 6.32 6.34", "Ru -2.95 6.32 6.34", "Ru 0.00 6.33 6.31", "Ru 8.93 1.99 6.27", "Ru 2.97 1.99 6.27", "Ru 5.95 2.00 6.27", "Ru 0.00 1.97 6.27", "Al 4.47 8.33 6.13", "Al -4.47 8.33 6.13", "Al 1.49 8.36 6.11", "Al -1.49 8.36 6.11", "Al -1.48 4.28 6.09", "Al 1.48 4.28 6.09", "Al 7.45 4.28 6.08", "Al 4.45 4.28 6.08"]}, "notes_on_the_results": {"doubts": ["It's magnetic in r²SCAN+rVV10 (3.5 μB over all atoms) but hardly or not at all in RPBE, so that may be r²SCAN's known excess of magnetism.", "Of the starting surface: It's magnetic in r²SCAN+rVV10 (6.2 μB over all atoms) but hardly or not at all in RPBE, so that may be r²SCAN's known excess of magnetism."]}, "run_times": ["r²SCAN+rVV10 relaxation of the starting surface in our DFT code, with other functionals' single points (64 atoms): 1,956 s on 16 vCPUs (AMD EPYC).", "r²SCAN+rVV10 relaxations of a gas in our DFT code, with other functionals' single points, 5 runs (1 to 4 atoms): 29 to 407 s each on 8 vCPUs (AMD EPYC, Intel Xeon).", "relaxations with the treatment undone, on the learned potential PET-MAD-S (1.6): 24 s on 32 vCPUs (Intel Xeon).", "r²SCAN+rVV10 relaxations of the surfaces that products leave behind, in our DFT code, with other functionals' single points, 2 runs (63 to 79 atoms): 566 to 2,292 s each on 32 vCPUs (AMD EPYC, Intel Xeon).", "basin hopping on the learned potentials PET-MAD-XS and PET-MAD-S (1.6), 3 runs (80 atoms): 1,578 to 1,849 s each on 16 vCPUs (AMD EPYC).", "random changes to structures, with no calculation: 5 s on 4 vCPUs (AMD EPYC).", "relaxations with a learned potential, and not DFT, 3 runs (80 atoms): 2 to 37 s each on one shared H100.", "r²SCAN+rVV10 relaxations of a coverage's candidates in our DFT code, with other functionals' single points (80 atoms): 7,113 s on 32 vCPUs (AMD EPYC)."]}